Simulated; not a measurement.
{"what": "the C 1s XPS line, atom by atom", "series": ["the C 1s line in this stack, by the atom's bonds and depth, with typical atoms of the commonest and the most unlike bondings", "the C 1s line of C in each bonding at an interface, from that of the 4H-SiC there, by the stack"], "stack": "SiO₂ on the polar faces of 4H-SiC", "model": "The clean cell has 282 atoms and is 11.1 × 11.1 Å in the plane. It repeats 15 Å of 4H-SiC and 11 Å of amorphous SiO₂, with no vacuum. In the plane the 4H-SiC has r²SCAN's lattice constant (a = 3.078 Å). The film is one small, fully bonded network of about 2.2 g/cm³, which stands in for the glass. Interface 1 has 11 Si–O bonds to the film, with one C adatom on three Si. Interface 2 has eight C–Si and three C–O bonds to the film. The cell is one of 48 networks that were annealed by switching bonds under a model of springs, with eight H atoms on chosen sorts of site. The learned potential PET-MAD relaxed the lowest, and r²SCAN chose among eight for a low energy, a clean gap, a small field in the channel and a usual density. The cell was aged until 47 anneals and pushes with PET-MAD proposed nothing that r²SCAN put 0.01 eV lower. r²SCAN then relaxed its atoms and its period. A real interface has many local structures, and this is only one.", "method": "XPS binding energies by ΔSCF in VASP 6.6.1, with plane waves to 420 eV and PAW potentials, in the screened hybrid HSE06, the meta-GGA r²SCAN and the GGA PBEsol, each self-consistent. A binding energy is the total energy with one core electron taken from one atom, less the ground state's, with the atoms held. The valence electrons relax about the hole. The hole is spherical and has no spin, and the other core electrons are frozen, so there are no multiplets, spin–orbit splittings, satellites or widths. The structures were relaxed beforehand in our DFT code's HSE06. The runs have the one k-point (¼, ¼, ¼). The electron leaves the cell, and the hole's periodic images are removed by this study's own solution of Komsa and Pasquarello's model, with the layers' calculated optical permittivities. That leaves a lone hole at its nearest interface, with the thick layer on each side going on for ever, and with any layer of under 8.5 Å between them as it is. No layer has free carriers. The PAW files are C, H, O and Si_GW. VASP's warning from BRMIX comes once, as a charged cell's run starts from neutral atoms' densities, and is harmless there. Where mixing didn't settle, a run went on by direct minimisation, and any error from FEXCP is that first try's.", "known_errors": "Against measurements, this study's HSE06 values (r²SCAN's at metals) were off on average by 0.32 eV (28.4%) in 55 shifts of atoms at interfaces or defects (with the right sign in 50 of the 51 of 0.3 eV or more), 0.33 eV (12.1%) in 16 shifts between layers (with the right sign in 16 of the 16 of 0.3 eV or more) and 0.42 eV (42% of a typical shift of 1 eV) in 38 lines counted from another element's or from a metal's Fermi level. Our marks are 25% with nine right signs in ten for each of the first two groups, and 0.5 eV for the third. By those, the first misses. Without GeO₂'s values, whose miss led us to change Ge's PAW file, the first group was 0.29 eV (26.6%) off, and the first misses. 49 more measured values have no calculated one. A measured peak's assignment to a bonding is itself often inferred, and some were measured on another shell, as Ga's and Ge's 3d. As a test of the frozen core, HSE06's shifts between gas molecules were set against all-electron ΔSCF in PySCF: C 1s was, on average over 6 shifts, 0.09 eV (2%) off, mostly too large. In r²SCAN, a cell of twice the area moved six shifts in three clean stacks by up to 0.04 eV (4% of a shift of 1 eV), and a 4 × 4 mesh of k-points by up to 0.01. A shift between two layers includes this model's interface dipole. Its error can only be judged from the band offsets, which have the functional's own error too. In our DFT code's HSE06 its barrier for holes from 4H-SiC into amorphous SiO₂, at its (0001) face, is 0.64 eV (23%) under the median of 4 laboratories' measurements, which span 1.1 eV.", "conventions": "A shift is positive where the binding energy is higher, and counts from a layer's mean line in the clean stack: C 1s from that of the 4H-SiC. A mean line is that of the layer's regular inner atoms, with their mean initial state and the mean screening of up to three of them. A shift's initial-state part is that of the core's Kohn–Sham level in the ground state, and its final-state part is the rest, which comes from how the hole is screened. Each binding energy is calculated as a difference from the same line in a gas, and put on an absolute scale by the measured C 1s at 290.91 eV in CH₄ (as given in Huang, J. Chem. Theory Comput., 20, 7990, 2024). A shift uses no measured value. The valence edge of 4H-SiC is its bulk's, at the layer's middle in the clean stack, in each functional's own bands, and a crystal's includes spin–orbit coupling. Its distance from this cell's last filled level is our DFT code's, with r²SCAN's for PBEsol. A measurement from the Fermi level is higher by that level's height over the edge. An IAO charge is an atom's charge in our DFT code's intrinsic atomic orbitals, in HSE06, without the hole. Atoms keep their numbers in the clean stack. A depth counts from the plane that divides two layers, which an interface's own atoms can lie on either side of. Interface 1 is the Si face, (0001), of 4H-SiC under SiO₂. Interface 2 is the C face, (000-1), of 4H-SiC under SiO₂.", "mean_lines": [{"line": "C 1s", "layer": "4H-SiC", "inner_atoms": 60, "of_which_a_hole_counts_in_the_mean": 1, "shift_eV": "the zero", "C 1s binding energy from the valence edge of 4H-SiC, eV": {"HSE06": 281.51, "r²SCAN": 281.81, "PBEsol": 282.26}, "standard_deviation_of_their_initial_state_shifts_in_PBEsol_eV": 0.1, "slope_of_the_layer's_initial_state_shifts_along_z_in_PBEsol_eV_per_nm": -0.16, "part of the line that is screening by the other layers, in the continuum model, eV": 0.04}], "atoms_with_a_hole": [{"atom": "C92", "place": "6.4 Å into the 4H-SiC from interface 1", "bonds_angstrom": {"Si118": 1.876, "Si77": 1.876, "Si108": 1.882, "Si107": 1.884}, "iao_charge": -1.06, "C 1s shift, eV": {"HSE06": -0.03, "r²SCAN": -0.03, "PBEsol": -0.03}, "parts_of_PBEsol's_shift_eV": {"initial_state": -0.03, "final_state": 0.0}}, {"atom": "C134", "place": "4.0 Å into the 4H-SiC from interface 1", "bonds_angstrom": {"Si119": 1.846, "Si145": 1.866, "Si138": 1.879, "Si148": 1.881}, "iao_charge": -1.09, "C 1s shift, eV": {"HSE06": -0.3, "r²SCAN": -0.29, "PBEsol": -0.28}, "parts_of_PBEsol's_shift_eV": {"initial_state": -0.35, "final_state": 0.07}}, {"atom": "C181", "place": "0.5 Å into the amorphous SiO₂ from interface 1", "bonds_angstrom": {"H182": 1.086, "Si178": 1.994, "Si176": 2.006, "Si175": 2.01}, "iao_charge": -0.78, "C 1s shift, eV": {"HSE06": 0.44, "r²SCAN": 0.44, "PBEsol": 0.34}, "parts_of_PBEsol's_shift_eV": {"initial_state": 0.54, "final_state": -0.2}}, {"atom": "C15", "place": "0.7 Å into the 4H-SiC from interface 2", "bonds_angstrom": {"Si204": 1.86, "Si28": 1.875, "Si29": 1.881, "Si30": 1.896}, "iao_charge": -1.12, "C 1s shift, eV": {"HSE06": 0.21, "r²SCAN": 0.2, "PBEsol": 0.2}, "parts_of_PBEsol's_shift_eV": {"initial_state": -0.02, "final_state": 0.22}}, {"atom": "C6", "place": "0.7 Å into the 4H-SiC from interface 2", "bonds_angstrom": {"O258": 1.485, "Si24": 1.864, "Si22": 1.877, "Si29": 1.954}, "iao_charge": -0.57, "C 1s shift, eV": {"HSE06": 1.72, "r²SCAN": 1.72, "PBEsol": 1.66}, "parts_of_PBEsol's_shift_eV": {"initial_state": 1.43, "final_state": 0.23}}, {"atom": "C9", "place": "0.8 Å into the 4H-SiC from interface 2", "bonds_angstrom": {"H184": 1.094, "Si22": 1.859, "Si25": 1.861, "Si23": 1.865}, "iao_charge": -1.0, "C 1s shift, eV": {"HSE06": 0.17, "r²SCAN": 0.21, "PBEsol": 0.14}, "parts_of_PBEsol's_shift_eV": {"initial_state": -0.26, "final_state": 0.4}}], "agreement_of_the_functionals_on_those_shifts": {"margin": 0.1, "all methods": {"on_each_atom's_sign": {"agree": 5, "disagree": 0, "too_close_to_tell": 1}, "on_each_pair's_order": {"agree": 14, "disagree": 0, "too_close_to_tell": 1}}, "r²SCAN against HSE06": {"on_each_atom's_sign": {"agree": 5, "disagree": 0, "too_close_to_tell": 1}, "on_each_pair's_order": {"agree": 14, "disagree": 0, "too_close_to_tell": 1}, "mean_difference": 0.00667, "mean_absolute_difference_as_percent_of_the_mean_size": 2.1, "mean_absolute_difference_in_changes_between_atoms_as_percent_of_their_mean_size": 2.4}, "PBEsol against HSE06": {"on_each_atom's_sign": {"agree": 5, "disagree": 0, "too_close_to_tell": 1}, "on_each_pair's_order": {"agree": 14, "disagree": 0, "too_close_to_tell": 1}, "mean_difference": -0.03, "mean_absolute_difference_as_percent_of_the_mean_size": 7.7, "mean_absolute_difference_in_changes_between_atoms_as_percent_of_their_mean_size": 6.9}}, "PBEsol's initial-state shifts of all the C atoms, with no hole": [{"layer": "4H-SiC", "bonded_to": "three Si and one H", "atoms": 5, "mean_eV": -0.07, "range_eV": [-0.29, 0.54]}, {"layer": "4H-SiC", "bonded_to": "three Si and one O", "atoms": 3, "mean_eV": 1.4, "range_eV": [1.34, 1.43]}, {"layer": "4H-SiC", "bonded_to": "four Si", "atoms": 83, "mean_eV": -0.01, "range_eV": [-1.46, 0.46]}], "median minutes for one hole on 32 CPUs, with each functional starting from the last one's orbitals": {"PBEsol": 2.7, "r²SCAN": 2.7, "HSE06": 16.0}, "run_times": ["single points of the ground state in VASP, in PBEsol, then r²SCAN, then HSE06 (282 atoms): 1,246 s on 32 vCPUs (Intel Xeon).", "single points with a core hole in VASP, in PBEsol, then r²SCAN, then HSE06, 6 runs (282 atoms): 1,069 to 1,570 s each on 32 vCPUs (AMD EPYC, Intel Xeon)."]}